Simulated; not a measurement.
{"formula": "YCo2B2", "space_group": "I4/mmm", "property": "optical response and colour of a metal", "method": {"name": "r²SCAN", "program": "dft", "known_error": "In our tests on 21 metals, its reflectance near 633 nm missed the measured one by 4 percentage points in the median, but by 19 to 28 in copper, TiN and AuAl₂, and in an earlier test by 38 in VN."}, "notes": ["The spectrum is that of independent particles, without local fields or spin–orbit coupling. The free electrons' damping isn't calculated, but taken as 0.1 eV. The transitions between bands are smeared by 0.1 eV, and their lifetimes, which would smooth peaks and dips, are left out.", "A reflectance is a flat surface's at normal incidence, and the colour is that of its mirror reflection in daylight. They and ε are means over polarisations. The film is free-standing and has that mean ε, and the sunlight is AM1.5G. The sphere is far smaller than the wavelength, and a value for a range is a mean over photon energy. The dip is the lowest clear local minimum from 390 to 750 nm, and its place is only rough.", "The lowest plasmon is taken as the first energy at which ε₁ rises through zero with an ε₂ under 2, or under 5 if that zero is sharp. The strongest peak of energy loss can lie far higher. Over 8 eV ε₁ often grazes zero, so the plasmon can be many eV wide, and another zero could have counted. Its energy hasn't been tested against measurement."], "caution": "The crystal's structure or ground state is in some doubt; see the notes after the results.", "values": {"unscreened_plasma_energy_of_free_electrons_eV": 4.33, "least_unscreened_plasma_energy_over_polarisations_eV": 3.92, "polarisation_of_plasmon_and_onset": "along c", "lowest_plasmon_eV": 14.41, "interband_onset_eV": null, "reflectance_percent": {"450 nm": 39, "550 nm": 46, "633 nm": 51, "650 nm": 51}, "permittivity_at_633_nm": {"ε1": 1.9, "ε2": 16}, "dip_in_reflectance": {"wavelength_nm": 410, "reflectance_percent": 34}, "interband_ε2": {"0.5 eV": 19, "0.75 eV": 20, "1 eV": 30, "1.25 eV": 24, "1.5 eV": 17, "2 eV": 16, "3 eV": 8.8, "5 eV": 7.8}, "colour_CIELAB": {"L*": 74, "a*": 2, "b*": 9, "C*": 9}, "sunlight_absorbed_by_an_opaque_piece_percent": 48, "daylight_through_a_10_nm_film_percent": 32, "width_of_hyperbolic_range_eV": 0.0, "absorption_of_a_small_sphere_in_water_um2_per_um3": {"400 to 700 nm": 20, "700 to 1350 nm": 6.5}, "mean_interband_ε2_from_800_to_2500_nm": 22}, "structure": {"cell": {"a": 3.532, "c": 9.419}, "sites": [["Y", "2a", 0, 0, 0], ["Co", "4d", 0, 0.5, 0.25], ["B", "4e", 0, 0, 0.3451]], "relaxed_in": "r²SCAN", "starting_structure": "a calculated one from the Materials Project"}, "ground_state": {"method": "r²SCAN", "program": "dft", "energy_above_hull_meV_per_atom": 0, "magnetic_order": "none"}, "notes_on_the_results": {"notes": ["The free electrons' plasma energy is 4.33 eV (3.9 across c and 5.1 along c). The plasmon is given for light polarised along c, where the crystal conducts best. That polarisation's ε₁ first rises through zero at 0.91 eV, but with an ε₂ of 26 that is too damped to count as a plasmon. The lowest zero that is sharp, or has little loss, is the plasmon at 14.41 eV.", "Up to 8 eV, the mean ε₂ of the transitions between bands has local peaks of 31 at 1.1 eV and 11 at 4.6 eV. For light polarised along c, the ε₂ of the transitions between bands is already over 1 at 0.3 eV, the lowest energy that is looked at, so no onset is given. A clear window, in which it stays under 1 just above the plasmon, is looked for only where the plasmon lies under 5 eV.", "At 633 nm, by axis, ε is 4.7 + 21i across c and −3.7 + 8.2i along c.", "The absorption of a small sphere of it in water has no strong, clear peak between 0.5 and 5 eV, but rises to 59 μm² per μm³ by 5 eV. The sphere's plasmon needs ε₁ near −3.5 and a small ε₂.", "From 0.98 eV to 2.34 eV, ε₁ is negative for one polarisation and positive for another, and that is the widest of several such stretches. But to count as hyperbolic it has to be larger in size than ε₂ in both, and no such range is 0.05 eV wide. Within that stretch it comes nearest at 1.84 eV, where ε is 6.2 + 18i across c and −5.2 + 9.2i along c.", "The remaining notes are on the crystal's structure and ground state.", "Learned potentials relaxed some other structures of this formula and put them higher, and DFT didn't calculate them, so one may still be lower."]}, "run_times": {"this_property": ["r²SCAN single point with independent-particle optics (5 atoms, 972 k-points, 35 empty bands): 3.7 min on 4 vCPUs (AMD EPYC)."]}}